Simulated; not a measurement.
{"formula": "Ca2PdZn", "space_group": "P2_1/m", "property": "Bader charges", "method": {"name": "r²SCAN, with Bader's analysis of the density", "program": "our DFT code", "known_error": "In our tests on over 100 crystals, our DFT code's and VASP's mean charges of an element differed by 0.01 e in the median, and by about 0.3 e at most, in perchlorates, where our DFT code's match a calculation with all the electrons."}, "notes": ["A Bader charge is not an oxidation state: in a salt it's usually smaller, and in an alloy it also counts how the atoms share the space.", "Our own script averages the atoms' charges, and gives any maximum of the density on a bond between two like atoms of a non-metal or metalloid to those atoms.", "Electrons between the atoms, as in an electride, count as an atom's unless the density has a maximum there."], "values": {"mean_charges_e": {"Ca": 1.33, "Pd": -1.77, "Zn": -0.88}, "mean_basin_volumes_Å3": {"Ca": 16.1, "Pd": 37.0, "Zn": 30.4}}, "structure": {"cell": {"a": 5.87, "b": 4.324, "c": 8.329, "beta": 109.73}, "sites": [["Ca", "2e", 0.2039, 0.25, 0.4259], ["Ca", "2e", 0.7239, 0.25, 0.9313], ["Pd", "2e", 0.1612, 0.25, 0.7814], ["Zn", "2e", 0.6498, 0.25, 0.2794]], "relaxed_in": "r²SCAN", "starting_structure": "a calculated one from the Open Quantum Materials Database"}, "ground_state": {"method": "r²SCAN", "program": "our DFT code", "energy_above_hull_meV_per_atom": 1, "magnetic_order": "none"}, "run_times": {"this_property": ["Our DFT code, r²SCAN single point with Bader charges (8 atoms, 480 k-points): 12 s on 16 vCPUs (AMD EPYC)."]}}